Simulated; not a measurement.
{"step": "HCO* → CH* + O*", "face": "C49-TiSi₂(021)", "about": "Part of a network of reactions for the thermal atomic layer deposition of TiSi2 on itself. The slab was cut from the crystal at rev-vdW-DF2's lattice (a = 3.537, b = 13.585, c = 3.572 Å), and is 8.6 Å thick, with its lowest 56% of atoms held and Si outermost. In rev-vdW-DF2 it had the lowest surface energy, by only 0.1%, of 34 endings of 9 low-index faces that aren't polar, each in its smallest cell, at chemical potentials midway between those of the film's equilibria with its two neighbouring solids. In rev-vdW-DF2's tests of this slab with Cl, CO and an adatom, a finer k-mesh than the energies' moved an energy of adsorption by up to 0.010 eV (0.7%), a wider cell (where the site was the same) by 0.01 eV (0.8%), and more held layers by 0.04 eV (3.3%), where the percentages are of those energies' mean size. By rev-vdW-DF2's static energies this ending would take up more Si even at the film's Si-poor limit, so a lone fragment here binds to a face that would probably be partly covered. The solid TiSi2 of a cycle's reactions is the usual form, against which this one's static energy is -0.015 eV an atom in rev-vdW-DF2. The film is taken to be this form of the crystal, though it may grow in another, or be amorphous.", "method": "Plane-wave PAW DFT in our DFT code. rev-vdW-DF2 made the structures and vibrations, from starts that learned potentials proposed, and r²SCAN+rVV10, optB88-vdW and RPBE are single points on those structures. optB88-vdW is close kin to rev-vdW-DF2, so their agreement shows little, and RPBE has no dispersion, so it binds large fragments too weakly. A star marks what is adsorbed. Each fragment is alone in its cell on a clean face, where a film that grows is crowded and rough. Energies are electronic, with no zero-point energy unless they say so. The slab is Ti30Si60, with its lowest 50 atoms held, in a cell of 1.36 nm² by 22.5 Å, with a dipole correction. Its k-mesh is 2×2 shifted for structures and 3×3 for energies, which are extrapolated from a Gaussian smearing of 0.2 eV. Each energy had a search for lower electronic states. rev-vdW-DF2's also tested for a magnet, and the other methods have spin only where it found one. Wavenumbers are with the slab held still, so by the reduced mass the stretch of a bond to one of its atoms is too low, by up to about half where that atom is much the lighter. Reactants and products are each at their lowest found, and apart, from runs that aren't among those timed here. Atoms count as bonded within 1.22 times the sum of their covalent radii plus 0.1 Å, and hollows of different stacking aren't told apart.", "search": "The learned potential PET-MAD began 18 scans and 40 guesses with the bonds half made, and refined the lowest, which it also tried at 24 other places. Another learned potential climbed from 32 copies of the lowest tops. DFT tried 3 of the lowest paths, and a lower one may exist. Moves between sites and conformers are taken to be faster than the step. One calculator jumped between all these structures, which is the likely cause of any warning on its trajectory's energy.", "known_errors": ["Against 15 barriers of small molecules on Ru, Rh, Ir and NiAl, derived from measurements (three are those of functionals that match molecular beams, one of them RPBE), the mean absolute error was 0.41 eV (46% of the mean size) in rev-vdW-DF2, 0.50 (55%) in r²SCAN+rVV10, 0.35 (39%) in optB88-vdW and 0.16 (18%) in RPBE. On average rev-vdW-DF2 put the 7 from the gas 0.56 eV (77%) too low, the 5 splittings on the surface 0.29 eV (31%) too low and the 3 recombinations 0.28 eV (22%) too high. In rev-vdW-DF2, 29 differences between them of over 0.2 eV (0.87 on average) were 58% off, and 86% had the right sign. So rev-vdW-DF2 missed our pass mark (0.2 eV and 25%, with differences under 50% off and 85% right in sign). RPBE met it. Trends between faces are barely tested. No measured case had a halogen, a precursor or a large ligand, or was on Mo or a silicide.", "A random 162 steps were searched again on PET-MAD alone, about three times as hard and from another seed. In rev-vdW-DF2 its top was over 0.1 eV lower (about 14% of a typical barrier) in 24, and that much higher in 11. Only 10 of the lower ones were converged saddles that lead to the products, and those were at most 0.5 eV lower.", "As a test of the program alone, VASP made r²SCAN+rVV10 single points on the same structures for 1099 steps of smaller fragments without spin. Its barriers differed from our DFT code's by a mean 0.004 eV (0.6% of their mean size), and by at most 0.03."], "outcome": "The top is a saddle that was converged on DFT's forces, with a negative curvature along its mode. DFT relaxations from its two sides gave the structures before and after it. Those could stop at 0.05 eV/Å, so either may be a shelf and no true minimum.", "top_above_the_reactants_eV": {"rev-vdW-DF2": 0.31, "r²SCAN+rVV10": 0.36, "optB88-vdW": 0.31, "RPBE": 0.5, "range": "0.19 eV, 51% of their mean size (0.05 eV without RPBE)"}, "reaction_energy_eV": {"rev-vdW-DF2": -1.92, "r²SCAN+rVV10": -2.06, "optB88-vdW": -1.96, "RPBE": -1.72, "range": "0.34 eV, 18% of their mean size (0.14 eV without RPBE)", "signs": "agree"}, "rates": {"about": "By transition-state theory, at kT/h over the highest in free energy of the top and the two sides, with no tunnelling, diffusion or count of equivalent paths. Where two fragments meet, a constant is per site, and is to be multiplied by both coverages. The adsorbate's atoms vibrate harmonically on a rigid slab, with imaginary modes and those under 50 cm⁻¹ raised to that, which understates the entropy of what is loosely bound.", "°C": [200, 300, 400], "forward": {"rev-vdW-DF2_zero_point_change_to_the_top_eV": -0.07, "rev-vdW-DF2_prefactor_over_the_top_at_300_°C_per_s": "3.4e+12", "log10_rate_constant_per_s": {"rev-vdW-DF2": [10.0, 10.4, 10.8], "r²SCAN+rVV10": [9.4, 10.0, 10.4], "optB88-vdW": [10.0, 10.5, 10.8], "RPBE": [8.0, 8.8, 9.4], "range": [2.0, 1.7, 1.4], "range_without_RPBE": [0.6, 0.5, 0.4]}}, "backward": {"rev-vdW-DF2_zero_point_change_to_the_top_eV": -0.02, "rev-vdW-DF2_prefactor_over_the_top_at_300_°C_per_s": "6.6e+12", "log10_rate_constant_per_s": {"rev-vdW-DF2": [-10.7, -6.5, -3.6], "r²SCAN+rVV10": [-12.7, -8.2, -5.1], "optB88-vdW": [-11.1, -6.9, -3.9], "RPBE": [-10.5, -6.4, -3.5], "range": [2.2, 1.8, 1.6], "range_without_RPBE": [2.0, 1.7, 1.5]}}}, "in_rev-vdW-DF2": {"apart": {"HCO*": "C to 1 Si; O to 1 Ti", "CH*": "C to 2 Si and 2 Ti", "O*": "O to 1 Si and 2 Ti"}, "along_the_path": {"before": {"eV_against_the_top_on_the_structures_mesh": -0.03, "parting_C1–O3_Å": 1.52, "bonded": "C to 1 Si and 2 Ti; O to 1 Si and 1 Ti"}, "top": {"eV_against_the_top_on_the_structures_mesh": 0.0, "parting_C1–O3_Å": 1.7, "bonded": "C to 1 Si and 2 Ti; O to 1 Si and 1 Ti"}, "after": {"eV_against_the_top_on_the_structures_mesh": -1.04, "parting_C1–O3_Å": 2.67, "bonded": "C to 1 Si and 2 Ti; O to 1 Si and 1 Ti"}}, "at_the_top": {"bonds_to_the_slab_Å": {"C1–Si(s)": [1.94], "C1–Ti(s)": [2.23, 2.38], "O3–Si(s)": [1.77], "O3–Ti(s)": [2.02]}, "own_bonds_Å": {"C1–H2": 1.1, "C1–O3": 1.7}, "bader_charge_e": -1.94, "bader_charges_e": {"C1": -0.84, "H2": 0.1, "O3": -1.19}, "work_function_eV": {"clean": 4.95, "with_it": 4.8}, "d_band_centre_of_the_bonded_atoms_when_clean_eV": 1.01, "largest_move_of_a_slab_atom_Å": 0.2, "wavenumbers_cm-1": "348i 271 349 390 468 482 650 1064 3016", "structure_Å": "C1 0.00 0.00 0.53; H2 0.13 -0.22 1.59; O3 -1.69 0.14 0.58; Ti(s) -1.28 1.24 -1.06; Ti(s) 1.25 -1.04 -0.99; Si(s) 1.12 1.53 0.10; Si(s) -2.86 -0.81 -0.34"}}, "run_times": ["a search for a fragment's poses with the learned potential PET-MAD (93 atoms): 193 s on 16 vCPUs (Intel Xeon).", "a search for a step's saddles with the learned potential PET-MAD (93 atoms): 548 s on 16 vCPUs (Intel Xeon).", "rev-vdW-DF2 search for a saddle and its ends in our DFT code, with the learned potential PET-MAD choosing the steps (93 atoms): 1,594 s on 16 vCPUs (Intel Xeon).", "rev-vdW-DF2 relaxation of a slab in our DFT code (90 atoms): 52 s on 16 vCPUs (Intel Xeon).", "rev-vdW-DF2 single point on a slab in our DFT code, with a search for lower electronic states, 3 runs (90 to 93 atoms): 19 to 250 s each on 16 vCPUs (AMD EPYC).", "r²SCAN+rVV10 single point on a slab in our DFT code, with a search for lower electronic states, 2 runs (90 to 93 atoms): 111 to 239 s each on 16 vCPUs (AMD EPYC, Intel Xeon).", "optB88-vdW single point on a slab in our DFT code, with a search for lower electronic states, 2 runs (90 to 93 atoms): 46 to 66 s each on 16 vCPUs (AMD EPYC, Intel Xeon).", "RPBE single point on a slab in our DFT code, with a search for lower electronic states, 2 runs (90 to 93 atoms): 49 to 59 s each on 16 vCPUs (Intel Xeon).", "searches for saddles and their ends with a learned potential, and not DFT (93 atoms): 14 s on one shared H100.", "rev-vdW-DF2 force constants of an adsorbate by finite differences in our DFT code (93 atoms): 230 s on 16 vCPUs (AMD EPYC)."]}